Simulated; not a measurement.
{"formula": "Sr2TiIrO6", "space_group": "C2/m", "property": "lattice thermal conductivity", "of": {"temperature_K": 300}, "method": {"name": "the phonons' Boltzmann equation with three-phonon, four-phonon and isotope scattering but none by electrons or spins, and wave-like tunnelling between branches, on forces from r²SCAN", "program": "The DFT code, phono3py 4.13 and FourPhonon 1.3, with our own scripts for the force constants", "known_error": "In our test on six metals, against the lattice's part in published calculations that have the electrons' scattering, three came within 15% and three were about 2 to 4 times too high, and four carbides and nitrides that we checked for their high values were 4 to 9 times too high."}, "notes": ["The crystal is taken as perfectly ordered, and any mixing of its elements on one kind of site, as in a solid solution, would usually lower the conductivity, and greatly if their masses differ widely.", "The conductivity is a mean over directions, for the perfect lattice as it is at 0 K, whether or not that survives to this temperature.", "The force constants were fitted to the forces in 130 randomly displaced supercells, without the long-range forces of Born charges, which need a gap.", "The forces are those of the ferromagnetic state that was calculated, at 0 K. Heat that the spins carry is left out, and so is their scattering of phonons. That scattering would lower the lattice's part, above all where the spins are disordered.", "In r²SCAN the crystal has no gap, or one of under 0.1 eV. Heat that electrons carry, which is most of a good metal's, is left out, and so is their scattering of phonons. In our test, InAs, InSb and black phosphorus, whose calculated gaps are under 0.1 eV, came within 13% of their measured conductivities. Cu, TiC and θ-TaN came within 15% of the lattice's part in published calculations that have that scattering, but W was 4 times as high. Al was about 2 to 3.5 times as high as published even without it. TiN, HfN, TaC and NbC, which were checked for their high values, were 4 to 9 times as high as published lattice parts.", "The strongest bonds set the cubic forces' share, which says little of a loosely held atom.", "The carriers' medians are weighted by the heat that each mode carries, and that of the free path needn't be the product of the other two. These medians follow whichever modes still carry the heat, so more scattering can raise them.", "Branches are counted from the lowest at each wavevector.", "The phonons' mesh has 810 wavevectors, and a listed mode's share of the heat is that of all its equivalent wavevectors together. The modes nearest Γ also stand for the longer waves that the mesh misses, so their shares, and those of the lowest frequencies, depend on the mesh. The four-phonon rates are sampled at random, so the lifetime and share of a mode that is scattered mostly that way can be far off.", "Tunnelling between branches is in the conductivity, and is left out of the shares of the heat and of the medians.", "An element's sites are numbered in the order in which the structure lists them.", "The heat capacity and the diffusivity too are the vibrations' alone.", "The supercells' electrons are smeared by 0.2 eV, which weakens any anomaly that comes from the Fermi surface.", "Wavevectors q are in the reciprocal axes of the conventional cell.", "The values leave out spin–orbit coupling.", "The remaining notes are on the crystal's structure and ground state.", "Without a U, r²SCAN can turn an insulating oxide or halide with moments into a metal.", "r²SCAN can give a metal moments that are too large, or that the real one lacks, and can choose the wrong order."], "caution": "The crystal's structure or ground state is in some doubt; see the notes after the results.", "values": {"conductivity_W_per_m_K": 4.5, "conductivity_by_axis_W_per_m_K": {"a": 4.3, "b": 4.6, "c": 4.6}, "principal_conductivities_W_per_m_K": [4.2, 4.6, 4.6], "isotopically_pure_conductivity_W_per_m_K": 4.5, "conductivity_in_100_nm_grains_W_per_m_K": 3.9, "conductivity_by_axis_within_one_100_nm_grain_W_per_m_K": {"a": 3.7, "b": 4.1, "c": 3.9}, "frequency_below_which_heat_is_carried_in_100_nm_grains_cm-1": {"50%": 102, "90%": 276}, "percent_of_heat_by_the_lowest_three_branches_in_100_nm_grains": 48, "lattice_thermal_diffusivity_mm2_per_s": 1.6, "isochoric_heat_capacity_MJ_per_m3_K": 2.77, "heat_carriers": {"median_free_path_nm": 6.4, "median_speed_km_per_s": 3.1, "median_lifetime_ps": 2.6, "percent_of_heat_capacity_that_carries_half_the_heat": 3.8}, "frequency_below_which_heat_is_carried_cm-1": {"50%": 90, "90%": 258}, "percent_of_heat_by_frequency_cm-1": {"0 to 50": 16, "50 to 100": 40, "100 to 150": 13, "150 to 200": 15, "200 to 250": 6, "250 to 300": 4, "300 to 350": 3, "over 350": 4}, "percent_of_heat_by_branch": {"1": 21, "2": 22, "3": 11, "4": 5, "5": 3, "6": 1, "7 to 30": 38}, "modes_that_carry_the_most_heat": [{"branch": 3, "at": "q = (1/5, 0, −1/9)", "equivalent_wavevectors": 2, "frequency_cm-1": 50, "speed_km_per_s": 6.3, "lifetime_ps": 16, "percent_of_heat": 2.6}, {"branch": 3, "at": "q = (0, 0, 1/9)", "equivalent_wavevectors": 2, "frequency_cm-1": 54, "speed_km_per_s": 6.4, "lifetime_ps": 12, "percent_of_heat": 2.1}, {"branch": 3, "at": "q = (0, 1/9, 0)", "equivalent_wavevectors": 2, "frequency_cm-1": 45, "speed_km_per_s": 6.5, "lifetime_ps": 11, "percent_of_heat": 1.6}, {"branch": 2, "at": "q = (1/5, 0, 0)", "equivalent_wavevectors": 2, "frequency_cm-1": 29, "speed_km_per_s": 3.4, "lifetime_ps": 29, "percent_of_heat": 1.4}, {"branch": 1, "at": "q = (1/5, 1/9, −1/9)", "equivalent_wavevectors": 4, "frequency_cm-1": 35, "speed_km_per_s": 3.4, "lifetime_ps": 19, "percent_of_heat": 1.4}, {"branch": 1, "at": "q = (0, 1/9, 1/9)", "equivalent_wavevectors": 4, "frequency_cm-1": 35, "speed_km_per_s": 3.4, "lifetime_ps": 16, "percent_of_heat": 1.3}, {"branch": 2, "at": "q = (0, 0, 1/9)", "equivalent_wavevectors": 2, "frequency_cm-1": 30, "speed_km_per_s": 3.7, "lifetime_ps": 18, "percent_of_heat": 1.0}, {"branch": 2, "at": "q = (1/5, 1/9, 0)", "equivalent_wavevectors": 4, "frequency_cm-1": 42, "speed_km_per_s": 3.7, "lifetime_ps": 11, "percent_of_heat": 1.0}], "heat_capacity_weighted_anharmonic_linewidth_percent_of_frequency": 2.9, "cubic_forces_at_classical_thermal_displacements_percent_of_harmonic": 14, "four_phonon_percent_of_heat_carrying_phonons_scattering": 16, "tunnelling_percent_of_conductivity": 10}, "structure": {"cell": {"a": 9.602, "b": 5.538, "c": 5.563, "beta": 125.4}, "sites": [["Sr", "4i", 0.2498, 0, 0.7505], ["Ti", "2a", 0, 0, 0], ["Ir", "2d", 0, 0.5, 0.5], ["O", "4i", 0.2474, 0, 0.2802], ["O", "8j", 0.0167, 0.2477, 0.7695]], "relaxed_in": "r²SCAN", "starting_structure": "a calculated one, made by putting other elements into a structure from the Materials Project or the Crystallography Open Database and relaxing it with the learned potential PET-OMat"}, "ground_state": {"method": "r²SCAN", "program": "dft", "energy_above_hull_meV_per_atom": 0, "magnetic_order": "ferromagnetic"}, "notes_on_the_results": {"notes": ["The direction of the lowest principal value lies 5° from the normal to b and c.", "The conductivity would be 21% higher without four-phonon scattering, and 4% lower in the relaxation-time approximation.", "Our own correction for the longest sound waves, which phono3py's mesh samples poorly, gives 8% of the conductivity.", "The grains' walls are taken to scatter every phonon. The conductivity in grains includes 0.44 W/(m K) of tunnelling, which was calculated again with the walls' scattering added to the modes' widths. The values by axis within one grain include tunnelling.", "Tunnelling isn't calculated again for the mean values without four-phonon scattering and with one isotope of each element, but is held at 0.44 W/(m K).", "By the fitted force constants, the lowest optical mode at Γ is 37 cm⁻¹, with 100% of its kinetic energy on O (95% on O2); and the lowest mode of the waves that double the cell, at the zone-boundary point q = (1, 0, 0), is 39 cm⁻¹, with 75% of its kinetic energy on O (75% on O2) and 25% on Sr. Under 40 cm⁻¹ the fit can be off by tens of cm⁻¹, and can hide a weak instability. A mode can be low because its atoms are heavy, so these shares needn't show which atom is held most loosely. But a separate calculation by frozen waves gave 26 cm⁻¹ for the lowest mode of the waves that double the cell. So at least one of the two calculations is off there, and the conductivity may be too.", "A separate calculation of its harmonic spectrum, by frozen waves, found no imaginary mode at its own wavevectors.", "The remaining notes are on the crystal's structure and ground state.", "The crystal's relaxation began in space group P-1 with 10 atoms in the primitive cell, and ended within 0.03 Å of the higher symmetry of space group C2/m.", "The moments vanish in a run with spin–orbit coupling, so the magnetic order that is given may exist only without it."]}, "run_times": {"this_property": ["Drawing of randomly displaced supercells: 1 s on 4 vCPUs (AMD EPYC).", "r²SCAN single point, 146 runs (spin-polarised): from 22 s (30 atoms, 50 k-points) to 97 s (50 atoms, 80 k-points) on 16 vCPUs (AMD EPYC), summing to 1.7 h.", "phono3py and FourPhonon, phonon Boltzmann transport with three-phonon scattering and randomly sampled four-phonon processes, after a fit of force constants to given forces (10 atoms, 810 three-phonon q-points): 4.5 min on 16 vCPUs (AMD EPYC).", "Together these used 29 vCPU-hours."]}}